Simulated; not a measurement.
{"formula": "BiIn2Te4", "space_group": "P4/nnc", "property": "lattice thermal conductivity", "of": {"temperature_K": 600}, "method": {"name": "the phonons' Boltzmann equation with three-phonon, four-phonon and isotope scattering, and wave-like tunnelling between branches, on forces from r²SCAN+rVV10", "program": "The DFT code, phono3py 4.13 and FourPhonon 1.3, with our own scripts for the force constants", "known_error": "In our test of r²SCAN near 300 K on 7 crystals with such strongly damped phonons, it was typically a factor of 1.4 from the measured value, and mostly too low."}, "notes": ["The crystal is taken as perfectly ordered, and any mixing of its elements on one kind of site, as in a solid solution, would usually lower the conductivity, and greatly if their masses differ widely.", "The conductivity is a mean over directions, for the perfect lattice as it is at 0 K, whether or not that survives to this temperature.", "The force constants were fitted to the forces in 50 randomly displaced supercells, with Born charges found by perturbation theory with r²SCAN.", "The strongest bonds set the cubic forces' share, which says little of a loosely held atom.", "The carriers' medians are weighted by the heat that each mode carries, and that of the free path needn't be the product of the other two. These medians follow whichever modes still carry the heat, so more scattering can raise them.", "Branches are counted from the lowest at each wavevector.", "The phonons' mesh has 245 wavevectors, and a listed mode's share of the heat is that of all its equivalent wavevectors together. The modes nearest Γ also stand for the longer waves that the mesh misses, so their shares, and those of the lowest frequencies, depend on the mesh. The four-phonon rates are sampled at random, so the lifetime and share of a mode that is scattered mostly that way can be far off.", "Tunnelling between branches is in the conductivity, and is left out of the shares of the heat and of the medians.", "An element's sites are numbered in the order in which the structure lists them.", "Wavevectors q are in the reciprocal axes of the conventional cell.", "The vibrations are calculated without spin–orbit coupling, which can shift them with such heavy atoms.", "The remaining notes are on the crystal's structure and ground state.", "Without spin–orbit coupling, the gap in r²SCAN+rVV10 of a compound of Pb, Bi or Po can be far wider than the real one, as it is in PbTe and Bi₂Te₃.", "With spin–orbit coupling a gap in r²SCAN+rVV10 is usually too narrow, so it needn't be nearer the real one than the gap without."], "caution": "Some of these results are doubtful; see the notes after them.", "structure": {"origin_choice": 2, "cell": {"a": 8.384, "c": 14.371}, "sites": [["Bi", "4e", 0.25, 0.25, 0.1386], ["In", "4c", 0.25, 0.75, 0.75], ["In", "4d", 0.25, 0.75, 0], ["Te", "16k", 0.0588, 0.5751, 0.1258]], "relaxed_in": "r²SCAN+rVV10", "starting_structure": "a guess, made by putting other elements into another crystal's structure, and relaxing or resizing it with learned potentials"}, "values": {"conductivity_W_per_m_K": 0.72, "conductivity_by_axis_W_per_m_K": {"a": 0.57, "b": 0.57, "c": 1.0}, "isotopically_pure_conductivity_W_per_m_K": 0.72, "conductivity_in_100_nm_grains_W_per_m_K": 0.56, "conductivity_by_axis_within_one_100_nm_grain_W_per_m_K": {"a": 0.43, "b": 0.43, "c": 0.81}, "frequency_below_which_heat_is_carried_in_100_nm_grains_cm-1": {"50%": 25, "90%": 94}, "percent_of_heat_by_the_lowest_three_branches_in_100_nm_grains": 52, "lattice_thermal_diffusivity_mm2_per_s": 0.63, "isochoric_heat_capacity_MJ_per_m3_K": 1.14, "heat_carriers": {"median_free_path_nm": 24, "median_speed_km_per_s": 1.3, "median_lifetime_ps": 20, "percent_of_heat_capacity_that_carries_half_the_heat": 0.8}, "frequency_below_which_heat_is_carried_cm-1": {"50%": 21, "90%": 73}, "percent_of_heat_by_frequency_cm-1": {"0 to 20": 48, "20 to 40": 29, "40 to 60": 8, "60 to 80": 7, "80 to 100": 1, "100 to 120": 2, "over 120": 5}, "percent_of_heat_by_branch": {"1": 18, "2": 21, "3": 22, "4": 7, "5": 5, "6": 1, "7 to 84": 26}, "modes_that_carry_the_most_heat": [{"branch": 3, "at": "q = (1/7, 0, 1/5)", "equivalent_wavevectors": 8, "frequency_cm-1": 18, "speed_km_per_s": 2.2, "lifetime_ps": 31, "percent_of_heat": 5.2}, {"branch": 3, "at": "q = (1/7, 0, 0)", "equivalent_wavevectors": 4, "frequency_cm-1": 14, "speed_km_per_s": 2.3, "lifetime_ps": 38, "percent_of_heat": 4.2}, {"branch": 3, "at": "q = (0, 0, 1/5)", "equivalent_wavevectors": 2, "frequency_cm-1": 14, "speed_km_per_s": 2.8, "lifetime_ps": 62, "percent_of_heat": 4.1}, {"branch": 2, "at": "q = (1/7, 0, 1/5)", "equivalent_wavevectors": 8, "frequency_cm-1": 12, "speed_km_per_s": 1.6, "lifetime_ps": 46, "percent_of_heat": 3.8}, {"branch": 1, "at": "q = (1/7, 0, 0)", "equivalent_wavevectors": 4, "frequency_cm-1": 8, "speed_km_per_s": 1.4, "lifetime_ps": 76, "percent_of_heat": 3.2}, {"branch": 3, "at": "q = (1/7, 1/7, 1/5)", "equivalent_wavevectors": 8, "frequency_cm-1": 21, "speed_km_per_s": 1.9, "lifetime_ps": 23, "percent_of_heat": 2.6}, {"branch": 2, "at": "q = (1/7, 1/7, 1/5)", "equivalent_wavevectors": 8, "frequency_cm-1": 15, "speed_km_per_s": 1.5, "lifetime_ps": 38, "percent_of_heat": 2.5}, {"branch": 1, "at": "q = (1/7, 0, 1/5)", "equivalent_wavevectors": 8, "frequency_cm-1": 10, "speed_km_per_s": 1.3, "lifetime_ps": 40, "percent_of_heat": 2.3}], "heat_capacity_weighted_anharmonic_linewidth_percent_of_frequency": 4.3, "that_linewidth_without_four_phonon_scattering_percent": 2.6, "cubic_forces_at_classical_thermal_displacements_percent_of_harmonic": 28, "four_phonon_percent_of_heat_carrying_phonons_scattering": 18, "tunnelling_percent_of_conductivity": 14}, "ground_state": {"method": "r²SCAN+rVV10", "program": "dft", "energy_above_hull_meV_per_atom": 0, "magnetic_order": "none"}, "notes_on_the_results": {"notes": ["The conductivity would be 24% higher without four-phonon scattering, and unchanged in the relaxation-time approximation.", "Our own correction for the longest sound waves, which phono3py's mesh samples poorly, gives 12% of the conductivity.", "The grains' walls are taken to scatter every phonon. The conductivity in grains includes 0.10 W/(m K) of tunnelling, which was calculated again with the walls' scattering added to the modes' widths. The values by axis within one grain include tunnelling.", "Tunnelling isn't calculated again for the mean values without four-phonon scattering and with one isotope of each element, but is held at 0.10 W/(m K).", "By the fitted force constants, the lowest optical mode at Γ is 22 cm⁻¹, moving the atoms mostly perpendicular to c, with 48% of its kinetic energy on Te, 36% on Bi and 16% on In (15% on In1); and the lowest mode of the waves that double the cell, at Z, is 15 cm⁻¹, moving the atoms mostly perpendicular to c, with 51% of its kinetic energy on Te, 26% on Bi and 23% on In (13% on In1). Under 40 cm⁻¹ the fit can be off by tens of cm⁻¹, and can hide a weak instability. A mode can be low because its atoms are heavy, so these shares needn't show which atom is held most loosely.", "At 600 K its phonons are strongly damped. Heat then also shifts their frequencies, which is left out, and can change the value by a third or more.", "A separate calculation of its harmonic spectrum, by frozen waves, found no imaginary mode at its own wavevectors.", "The remaining notes are on the crystal's structure and ground state.", "The ground state's band edges weren't searched for again with spin–orbit coupling, so its gap with that may be too wide."]}, "run_times": {"this_property": ["Drawing of randomly displaced supercells: 1 s on 4 vCPUs (AMD EPYC).", "r²SCAN+rVV10 single point, 54 runs: from 18 s (112 atoms, 1 k-point) to 2.9 min (140 atoms, 2×2×2 k-mesh) on 16 vCPUs (AMD EPYC), summing to 40 min.", "r²SCAN DFPT permittivity and Born charges with their ground state (28 atoms, 36 k-points, further k-points of its own for the field's response): 2.4 min on 16 vCPUs (AMD EPYC).", "phono3py and FourPhonon, phonon Boltzmann transport with three-phonon scattering and randomly sampled four-phonon processes, after a fit of force constants to given forces (28 atoms, 245 three-phonon q-points): 5.0 min on 16 vCPUs (AMD EPYC).", "Together these used 13 vCPU-hours."]}}